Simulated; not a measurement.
{"series": "AlN with 8 X on cation sites and 8 Hf on cation sites, in a cell of 48 formula units, as a film at +1% strain", "what_changes": "the element X", "about": "These values are gathered from the members' own records, and the series may have further members that aren't given here. A pair of members is compared in the methods that have both. The methods disagree on it if two put it in opposite orders, each by more than any stated margin, and it's otherwise too close to tell if one is within that margin. Signs are counted likewise. A percentage is null where the mean size is within the margin. Agreement between methods doesn't show that they're right.", "quantities": [{"quantity": "the wurtzite phase's gap, in eV", "methods_and_checks": ["DFT, from structures that the learned potential PET-MAD proposed. Each semilocal functional has its own relaxations, and any other method is a single point on those of r²SCAN+rVV10. A film is a bulk cell, strained from its own composition's stress-free wurtzite phase. The gap counts a defect's level. The nearest checks against measurements follow. The HSE06 gap, against AlScN, AlBN, AlYN and ZnMgO films: 12% off on 13 values (mark 10%); the changes are 39% off; 7 of 8 go the right way. This missed our marks."], "members": [{"member": "Mg", "r²SCAN+rVV10": 2.58, "r²SCAN": 2.61, "PBEsol": 2.18, "LDA": 2.12, "HSE06": 3.39}, {"member": "Ca", "r²SCAN+rVV10": 2.12, "r²SCAN": 2.16, "PBEsol": 1.76, "LDA": 1.69, "HSE06": 2.91}, {"member": "Zn", "r²SCAN+rVV10": 2.46, "r²SCAN": 2.49, "PBEsol": 2.07, "LDA": 2.02, "HSE06": 3.28}], "agreement": {"margin": 0.03, "all methods": {"on_each_member's_sign": {"agree": 3, "disagree": 0}, "on_each_pair's_order": {"agree": 3, "disagree": 0}}, "r²SCAN against r²SCAN+rVV10": {"on_each_member's_sign": {"agree": 3, "disagree": 0}, "on_each_pair's_order": {"agree": 3, "disagree": 0}, "mean_difference": 0.0333, "mean_absolute_difference_as_percent_of_the_mean_size": 1.4, "mean_absolute_difference_in_changes_between_members_as_percent_of_their_mean_size": 2.2}, "PBEsol against r²SCAN+rVV10": {"on_each_member's_sign": {"agree": 3, "disagree": 0}, "on_each_pair's_order": {"agree": 3, "disagree": 0}, "mean_difference": -0.383, "mean_absolute_difference_as_percent_of_the_mean_size": 16.1, "mean_absolute_difference_in_changes_between_members_as_percent_of_their_mean_size": 8.7}, "LDA against r²SCAN+rVV10": {"on_each_member's_sign": {"agree": 3, "disagree": 0}, "on_each_pair's_order": {"agree": 3, "disagree": 0}, "mean_difference": -0.443, "mean_absolute_difference_as_percent_of_the_mean_size": 18.6, "mean_absolute_difference_in_changes_between_members_as_percent_of_their_mean_size": 6.5}, "HSE06 against r²SCAN+rVV10": {"on_each_member's_sign": {"agree": 3, "disagree": 0}, "on_each_pair's_order": {"agree": 3, "disagree": 0}, "mean_difference": 0.807, "mean_absolute_difference_as_percent_of_the_mean_size": 33.8, "mean_absolute_difference_in_changes_between_members_as_percent_of_their_mean_size": 6.5}}}, {"quantity": "the barrier to uniform reversal by the layered hexagonal structure, in meV per formula unit", "methods_and_checks": ["DFT, from structures that the learned potential PET-MAD proposed. Each semilocal functional has its own relaxations, and any other method is a single point on those of r²SCAN+rVV10. A film is a bulk cell, strained from its own composition's stress-free wurtzite phase. A barrier is its top over the starting state, so it leaves out the larger climb from any lower structure on the way. Barriers have no measured values. The nearest checks against measurements follow, for r²SCAN+rVV10. The steepest slope of a uniform reversal's energy against its polarisation, in stress-free cells, against alloy films' coercive fields: 4.0 times as large on 9 values (mark 50%). This missed our marks. In clamped AlScN it's 6 times. Films switch by nuclei and moving walls. That slope's relative changes, against those of coercive fields: the changes are 39% off; 12 of 14 go the right way. This met our marks."], "members": [{"member": "Mg", "r²SCAN+rVV10": 191.8, "r²SCAN": 201.2, "PBEsol": 161.9, "LDA": 158.1, "HSE06": 195.8}, {"member": "Ca", "r²SCAN+rVV10": 252.9, "r²SCAN": 262.1, "PBEsol": 214.9, "LDA": 211.0, "HSE06": 257.4}, {"member": "Zn", "r²SCAN+rVV10": 255.6, "r²SCAN": 262.4, "PBEsol": 224.6, "LDA": 227.7, "HSE06": 261.7}], "agreement": {"margin": 2.0, "all methods": {"on_each_member's_sign": {"agree": 3, "disagree": 0}, "on_each_pair's_order": {"agree": 2, "disagree": 0, "too_close_to_tell": 1}}, "r²SCAN against r²SCAN+rVV10": {"on_each_member's_sign": {"agree": 3, "disagree": 0}, "on_each_pair's_order": {"agree": 2, "disagree": 0, "too_close_to_tell": 1}, "mean_difference": 8.47, "mean_absolute_difference_as_percent_of_the_mean_size": 3.6, "mean_absolute_difference_in_changes_between_members_as_percent_of_their_mean_size": 4.1}, "PBEsol against r²SCAN+rVV10": {"on_each_member's_sign": {"agree": 3, "disagree": 0}, "on_each_pair's_order": {"agree": 3, "disagree": 0}, "mean_difference": -33.0, "mean_absolute_difference_as_percent_of_the_mean_size": 14.1, "mean_absolute_difference_in_changes_between_members_as_percent_of_their_mean_size": 12.7}, "LDA against r²SCAN+rVV10": {"on_each_member's_sign": {"agree": 3, "disagree": 0}, "on_each_pair's_order": {"agree": 3, "disagree": 0}, "mean_difference": -34.5, "mean_absolute_difference_as_percent_of_the_mean_size": 14.8, "mean_absolute_difference_in_changes_between_members_as_percent_of_their_mean_size": 21.9}, "HSE06 against r²SCAN+rVV10": {"on_each_member's_sign": {"agree": 3, "disagree": 0}, "on_each_pair's_order": {"agree": 3, "disagree": 0}, "mean_difference": 4.87, "mean_absolute_difference_as_percent_of_the_mean_size": 2.1, "mean_absolute_difference_in_changes_between_members_as_percent_of_their_mean_size": 3.3}}}, {"quantity": "the barrier on the lowest free path found, in meV per formula unit", "methods_and_checks": ["DFT, from structures that the learned potential PET-MAD proposed. Each semilocal functional has its own relaxations, and any other method is a single point on those of r²SCAN+rVV10. A film is a bulk cell, strained from its own composition's stress-free wurtzite phase. A barrier is its top over the starting state, so it leaves out the larger climb from any lower structure on the way. On a free path the rows of atoms needn't reverse in step, so its barrier depends on the cell's size. The main method is r²SCAN+rVV10. The other methods have only the saddle that is highest in the main one. Barriers have no measured values. The nearest checks against measurements follow, for r²SCAN+rVV10. The steepest slope of a uniform reversal's energy against its polarisation, in stress-free cells, against alloy films' coercive fields: 4.0 times as large on 9 values (mark 50%). This missed our marks. In clamped AlScN it's 6 times. Films switch by nuclei and moving walls. That slope's relative changes, against those of coercive fields: the changes are 39% off; 12 of 14 go the right way. This met our marks."], "members": [{"member": "Mg", "r²SCAN+rVV10": 58.7, "r²SCAN": 57.0, "PBEsol": 56.8, "LDA": 58.0, "HSE06": 56.0}, {"member": "Ca", "r²SCAN+rVV10": 45.0, "r²SCAN": 43.5, "PBEsol": 42.3, "LDA": 42.8, "HSE06": 42.6}, {"member": "Zn", "r²SCAN+rVV10": 70.5, "r²SCAN": 69.0, "PBEsol": 65.9, "LDA": 67.3, "HSE06": 69.0}], "agreement": {"margin": 2.0, "all methods": {"on_each_member's_sign": {"agree": 3, "disagree": 0}, "on_each_pair's_order": {"agree": 3, "disagree": 0}}, "r²SCAN against r²SCAN+rVV10": {"on_each_member's_sign": {"agree": 3, "disagree": 0}, "on_each_pair's_order": {"agree": 3, "disagree": 0}, "mean_difference": -1.57, "mean_absolute_difference_as_percent_of_the_mean_size": 2.7, "mean_absolute_difference_in_changes_between_members_as_percent_of_their_mean_size": 0.8}, "PBEsol against r²SCAN+rVV10": {"on_each_member's_sign": {"agree": 3, "disagree": 0}, "on_each_pair's_order": {"agree": 3, "disagree": 0}, "mean_difference": -3.07, "mean_absolute_difference_as_percent_of_the_mean_size": 5.3, "mean_absolute_difference_in_changes_between_members_as_percent_of_their_mean_size": 10.6}, "LDA against r²SCAN+rVV10": {"on_each_member's_sign": {"agree": 3, "disagree": 0}, "on_each_pair's_order": {"agree": 3, "disagree": 0}, "mean_difference": -2.03, "mean_absolute_difference_as_percent_of_the_mean_size": 3.5, "mean_absolute_difference_in_changes_between_members_as_percent_of_their_mean_size": 9.8}, "HSE06 against r²SCAN+rVV10": {"on_each_member's_sign": {"agree": 3, "disagree": 0}, "on_each_pair's_order": {"agree": 3, "disagree": 0}, "mean_difference": -2.2, "mean_absolute_difference_as_percent_of_the_mean_size": 3.8, "mean_absolute_difference_in_changes_between_members_as_percent_of_their_mean_size": 4.7}}}, {"quantity": "the polarisation that reverses by the layered hexagonal structure, in μC/cm²", "methods_and_checks": ["DFT, from structures that the learned potential PET-MAD proposed. Each semilocal functional has its own relaxations, and any other method is a single point on those of r²SCAN+rVV10. A film is a bulk cell, strained from its own composition's stress-free wurtzite phase. The nearest checks against measurements follow, for r²SCAN+rVV10. The polarisation, against the remanent one of AlScN, AlBN, AlYN, AlGdN, GaScN and ZnMgO films: 7% off on 15 values (mark 10%); the changes are 37% off; 6 of 6 go the right way. This met our marks."], "members": [{"member": "Mg", "r²SCAN+rVV10": 109.9, "r²SCAN": 110.5, "PBEsol": 108.4, "LDA": 109.2}, {"member": "Ca", "r²SCAN+rVV10": 106.5, "r²SCAN": 106.8, "PBEsol": 105.2, "LDA": 105.9}, {"member": "Zn", "r²SCAN+rVV10": 114.8, "r²SCAN": 115.0, "PBEsol": 113.6, "LDA": 114.9}], "agreement": {"margin": 0.3, "all methods": {"on_each_member's_sign": {"agree": 3, "disagree": 0}, "on_each_pair's_order": {"agree": 3, "disagree": 0}}, "r²SCAN against r²SCAN+rVV10": {"on_each_member's_sign": {"agree": 3, "disagree": 0}, "on_each_pair's_order": {"agree": 3, "disagree": 0}, "mean_difference": 0.367, "mean_absolute_difference_as_percent_of_the_mean_size": 0.3, "mean_absolute_difference_in_changes_between_members_as_percent_of_their_mean_size": 4.8}, "PBEsol against r²SCAN+rVV10": {"on_each_member's_sign": {"agree": 3, "disagree": 0}, "on_each_pair's_order": {"agree": 3, "disagree": 0}, "mean_difference": -1.33, "mean_absolute_difference_as_percent_of_the_mean_size": 1.2, "mean_absolute_difference_in_changes_between_members_as_percent_of_their_mean_size": 3.6}, "LDA against r²SCAN+rVV10": {"on_each_member's_sign": {"agree": 3, "disagree": 0}, "on_each_pair's_order": {"agree": 3, "disagree": 0}, "mean_difference": -0.4, "mean_absolute_difference_as_percent_of_the_mean_size": 0.4, "mean_absolute_difference_in_changes_between_members_as_percent_of_their_mean_size": 9.6}}}]}